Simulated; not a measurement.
{"material": "amorphous SiO₂/largely crystalline HfO₂ with an oxide layer of 75% Ge and 25% Dy", "family": "dipole layers between amorphous silica and largely crystalline hafnia", "design": {"dopant": "Dy", "codopant": "Ge", "share": 75}, "added_cations_1e14_per_cm2": {"Dy": 1.81, "Ge": 5.44}, "method": "Learned potentials made this structure. NEP89 quenched the two films, and PET-MAD relaxed them, and then, with every mass set to 25 u, melted the middle of the stack at 5000 K, held it at 3200 K for 4.5 ps, cooled it to 1400 K in 9 ps and then to 100 K, and relaxed it. r²SCAN in our DFT code at 500 eV (PAW, Γ point, dipole correction) then relaxed it for up to 12 steps, towards 0.12 eV/Å. Atoms tagged 0 stayed where the potentials put them, and those tagged 2 moved as one body. The undoped stacks' and crystalline oxides' values were calculated beforehand in our DFT code, with the same PAW files. A threshold shift is the vacuum step of a blank, which is the same stack with a layer of HfO₂, less this stack's. The learned potential is poor for open 4f shells, so it melted Y in place of Dy, and only the DFT relaxation tells the two apart. There Dy is trivalent, with its 4f electrons held in the core, so their levels are left out of the gap.", "check_against_measurements": "This method missed its check: for six elements, differences between mean shifts were 0.32 V off, where 0.25 was allowed and predicting no change gives 0.44. That supports a large change's direction, and not its size. The other quantities are unchecked. Measured with Dy alone, in other stacks: about −0.25 V from a 1 nm cap, of which an unknown share reached the interface (Van Elshocht et al., Journal of Vacuum Science and Technology B 27, 209, 2009). No measured shift was compared for Ge.", "limits": "There is no silicon channel, gate metal or fixed charge, and the layer was put at the interface by hand. The potentials have no explicit long-range electrostatics. PET-MAD's energies favour large dipoles more than r²SCAN's do, so it probably exaggerates differences between layers. The slab's free faces can set its gap. The melt's height is fixed by an assumed volume for each oxide, which the added thickness mostly repeats.", "note": "This is one small glass. Its step scatters from glass to glass by 0.6 to 1.2 V, depending on the layer, so only the mean of many is a prediction. A state's shares are as our DFT code divides it among the atoms, and another division would give other shares.", "caution": "Some of these results are doubtful; see the notes after them.", "zero_of_the_shifts": "The blank only adds HfO₂ to HfO₂, which should shift nothing, yet its vacuum step lies 0.26 ± 0.05 V from that of the stack with no layer, for an unknown cause. So the zero of these shifts is unsure by about that much, and those from the blank were mostly more negative than the measured ones. This layer's mean shift is negative from the blank and positive from the stack with no layer, so the calculation doesn't show which way it moves a threshold.", "threshold_shift_of_all_cells_V": {"mean": -0.14, "standard_error": 0.072, "cells": 127, "mean_from_the_stack_with_no_layer": 0.128}, "r2SCAN": {"vacuum_step_hafnia_less_silica_eV": -1.499, "slab_gap_eV": 3.773, "highest_filled_state_shares": {"O": 0.95, "Si": 0.0, "Hf": 0.03, "Dy": 0.01, "Ge": 0.0}, "lowest_empty_state_shares": {"O": 0.59, "Si": 0.01, "Hf": 0.16, "Dy": 0.02, "Ge": 0.21}, "threshold_shift_V": -0.046, "largest_force_left_eV_per_angstrom": 0.085, "dopants": {"Dy": {"effective_coordination_number": 5.86, "oxygen_bond_angstrom": 2.26, "share_of_its_oxygens_on_Si": 0.7, "share_of_its_oxygens_on_Hf": 0.5}, "Ge": {"effective_coordination_number": 4.13, "oxygen_bond_angstrom": 1.774, "share_of_its_oxygens_on_Si": 0.25, "share_of_its_oxygens_on_Hf": 0.6}}, "Si_O_Si_bridges": 42, "oxygens_on_one_Si": 12, "O_O_bonds": 0}, "structure_from_the_learned_potentials": {"cell_angstrom": [10.5, 10.5, 29.0], "elements": "O Si Si Si O O O Si O O O O O O O Si O O Si Si O O Si O O Si O O Si O Si O Si O Si O O O Si O O O O O Si Si O O O Si O O O O Si O O Si O O O O O Si O Si O Si Si Si O O O O O Hf O Hf O O Hf Hf Hf Hf Hf O O O Hf O O O O Hf O Hf O O O O O O O O O O O O O Hf O Hf Hf O Hf Hf O O O O Hf Hf O O O Hf O O Hf O Hf Hf Hf O O O Hf O O O O Hf O O O O O Dy Ge O O O O O Ge Ge O O Ge O Dy Ge O O O O Ge", "tags": "11101010011010101100010010001110100001111110111101101010100001010011101011112111111121212122222122121222122212212221111121112221112222112212212111111111111111111111111", "positions_angstrom": [[1.501, 7.722, 20.183], [5.773, 9.634, 9.98], [2.962, 9.211, 10.335], [6.634, 8.382, 7.377], [6.219, 4.393, 15.053], [3.826, 2.789, 8.692], [6.769, 2.764, 10.426], [9.465, 2.589, 8.145], [0.504, 2.255, 7.681], [8.011, 10.144, 16.221], [1.709, 8.596, 9.522], [0.215, 10.23, 7.638], [7.45, 0.47, 13.611], [9.564, 5.928, 5.957], [5.433, 0.638, 9.454], [0.152, 10.073, 6.003], [1.448, 6.143, 10.054], [7.658, 5.217, 10.991], [8.408, 1.641, 5.708], [4.251, 2.934, 7.152], [5.741, 6.997, 7.379], [5.981, 1.445, 15.844], [5.97, 5.375, 7.3], [7.142, 5.053, 6.236], [6.227, 9.773, 11.539], [5.689, 0.572, 5.97], [8.088, 7.968, 6.834], [10.138, 7.206, 8.268], [1.258, 5.36, 11.459], [3.016, 0.309, 10.04], [6.47, 4.38, 10.277], [8.391, 1.663, 7.343], [4.097, 1.493, 9.732], [6.766, 9.087, 8.819], [2.854, 0.858, 6.016], [1.548, 0.157, 5.344], [4.211, 0.313, 5.3], [5.037, 4.692, 10.977], [0.514, 7.432, 9.63], [9.641, 2.308, 18.006], [2.826, 9.019, 11.967], [9.976, 7.696, 10.8], [4.066, 2.217, 11.147], [4.683, 4.481, 6.853], [10.466, 0.796, 11.295], [6.723, 9.584, 13.088], [5.549, 9.283, 14.206], [9.239, 2.66, 9.729], [3.076, 2.492, 6.091], [8.83, 4.712, 12.026], [0.69, 0.911, 9.848], [6.43, 4.784, 8.736], [8.818, 0.758, 11.199], [9.149, 4.119, 7.748], [4.82, 8.698, 15.518], [2.651, 0.53, 7.626], [4.439, 8.678, 9.932], [9.586, 7.378, 6.734], [9.504, 0.503, 5.309], [8.792, 3.213, 5.309], [6.974, 1.133, 5.119], [4.338, 3.416, 13.208], [6.045, 9.573, 6.464], [3.941, 3.711, 11.666], [5.433, 1.809, 7.007], [8.686, 4.574, 6.254], [2.457, 4.284, 11.547], [8.231, 2.263, 10.937], [1.75, 9.653, 12.998], [1.196, 0.878, 8.26], [8.456, 3.148, 12.286], [10.424, 8.464, 5.837], [8.386, 2.612, 20.341], [8.152, 5.93, 16.552], [1.394, 2.491, 20.21], [8.7, 4.109, 17.004], [10.224, 1.296, 22.066], [3.174, 2.494, 19.293], [5.138, 8.259, 19.989], [5.755, 5.507, 19.154], [1.941, 3.807, 16.551], [10.165, 3.58, 19.715], [0.002, 8.993, 19.656], [5.309, 7.071, 18.164], [6.724, 5.075, 23.454], [0.709, 5.254, 19.873], [4.976, 9.027, 23.818], [5.005, 2.731, 20.174], [4.976, 7.659, 22.348], [7.062, 8.166, 18.116], [3.22, 3.824, 21.868], [6.724, 6.543, 22.06], [10.228, 3.824, 21.871], [10.224, 5.073, 23.457], [3.222, 1.295, 22.063], [6.87, 9.319, 19.78], [4.972, 3.778, 23.819], [1.477, 9.024, 23.82], [2.237, 0.503, 13.735], [10.223, 6.543, 22.064], [3.934, 0.315, 19.082], [1.476, 3.777, 23.831], [1.474, 0.966, 23.881], [8.474, 0.97, 23.88], [10.419, 7.576, 18.088], [8.471, 6.222, 23.878], [6.731, 3.822, 21.871], [4.975, 0.968, 23.873], [7.606, 8.245, 13.11], [4.975, 2.409, 22.347], [6.732, 9.072, 21.865], [8.847, 8.441, 16.914], [1.474, 7.658, 22.345], [1.473, 6.22, 23.878], [8.475, 7.66, 22.346], [2.279, 6.917, 14.513], [6.747, 3.464, 17.631], [1.999, 5.906, 16.181], [0.021, 0.9, 15.381], [8.531, 4.656, 18.975], [10.224, 10.32, 23.451], [3.105, 9.071, 19.741], [1.511, 10.231, 19.701], [3.989, 3.902, 15.891], [3.226, 6.544, 22.064], [6.727, 10.324, 23.45], [10.226, 9.073, 21.864], [6.63, 0.467, 18.726], [6.756, 3.826, 19.712], [8.585, 8.474, 20.201], [1.474, 2.411, 22.354], [8.476, 2.413, 22.352], [3.224, 10.32, 23.45], [8.48, 3.778, 23.829], [9.161, 7.82, 15.158], [1.457, 3.219, 14.7], [3.223, 5.072, 23.455], [6.728, 1.294, 22.06], [1.111, 8.546, 13.986], [4.976, 6.22, 23.881], [8.478, 9.027, 23.821], [1.429, 6.22, 18.415], [3.224, 9.072, 21.863], [1.73, 1.882, 17.397], [0.383, 1.927, 12.413], [2.809, 4.242, 18.382], [10.094, 10.042, 17.833], [9.765, 7.8, 12.884], [7.677, 1.059, 15.271], [4.042, 6.146, 13.874], [3.286, 8.463, 15.199], [0.241, 4.548, 17.398], [8.8, 5.688, 13.294], [8.395, 2.632, 15.547], [0.118, 1.122, 17.17], [5.577, 3.098, 16.391], [1.261, 6.265, 12.826], [0.387, 9.924, 12.085], [5.174, 0.567, 17.766], [3.276, 7.449, 18.378], [7.332, 6.511, 14.695], [0.97, 1.699, 14.07], [10.303, 4.68, 11.386], [4.449, 2.167, 17.55], [5.519, 7.285, 16.055], [4.871, 9.591, 16.891], [4.596, 4.618, 14.379]]}, "structure_after_r2SCAN": {"cell_angstrom": [10.5, 10.5, 29.0], "elements": "O Si Si Si O O O Si O O O O O O O Si O O Si Si O O Si O O Si O O Si O Si O Si O Si O O O Si O O O O O Si Si O O O Si O O O O Si O O Si O O O O O Si O Si O Si Si Si O O O O O Hf O Hf O O Hf Hf Hf Hf Hf O O O Hf O O O O Hf O Hf O O O O O O O O O O O O O Hf O Hf Hf O Hf Hf O O O O Hf Hf O O O Hf O O Hf O Hf Hf Hf O O O Hf O O O O Hf O O O O O Dy Ge O O O O O Ge Ge O O Ge O Dy Ge O O O O Ge", "tags": "11101010011010101100010010001110100001111110111101101010100001010011101011112111111121212122222122121222122212212221111121112221112222112212212111111111111111111111111", "positions_angstrom": [[1.8, 7.985, 20.046], [5.811, 9.692, 9.964], [3.008, 9.248, 10.326], [6.634, 8.382, 7.377], [6.443, 4.534, 14.842], [3.826, 2.789, 8.692], [6.84, 2.8, 10.459], [9.465, 2.589, 8.145], [0.504, 2.255, 7.681], [8.216, 10.351, 16.112], [1.785, 8.645, 9.46], [0.215, 10.23, 7.638], [7.6, 0.65, 13.518], [9.564, 5.928, 5.957], [5.453, 0.675, 9.398], [0.152, 10.073, 6.003], [1.52, 6.198, 9.973], [7.751, 5.265, 10.942], [8.408, 1.641, 5.708], [4.251, 2.934, 7.152], [5.741, 6.997, 7.379], [6.2, 1.652, 15.766], [5.97, 5.375, 7.3], [7.142, 5.053, 6.236], [6.319, 9.918, 11.489], [5.689, 0.572, 5.97], [8.088, 7.968, 6.834], [10.138, 7.206, 8.268], [1.362, 5.434, 11.39], [3.06, 0.352, 10.088], [6.545, 4.414, 10.278], [8.391, 1.663, 7.343], [4.133, 1.525, 9.74], [6.766, 9.087, 8.819], [2.854, 0.858, 6.016], [1.548, 0.157, 5.344], [4.211, 0.313, 5.3], [5.138, 4.745, 11.018], [0.582, 7.488, 9.572], [9.884, 2.522, 17.884], [2.859, 9.027, 11.954], [10.096, 7.786, 10.769], [4.177, 2.264, 11.146], [4.683, 4.481, 6.853], [10.539, 0.859, 11.298], [6.896, 9.751, 13.008], [5.736, 9.458, 14.13], [9.298, 2.693, 9.732], [3.076, 2.492, 6.091], [8.926, 4.804, 11.992], [0.737, 0.906, 9.844], [6.43, 4.784, 8.736], [8.898, 0.824, 11.221], [9.149, 4.119, 7.748], [5.004, 8.9, 15.443], [2.651, 0.53, 7.626], [4.492, 8.718, 9.96], [9.586, 7.378, 6.734], [9.504, 0.503, 5.309], [8.792, 3.213, 5.309], [6.974, 1.133, 5.119], [4.332, 3.517, 13.212], [6.045, 9.573, 6.464], [4.008, 3.759, 11.643], [5.433, 1.809, 7.007], [8.686, 4.574, 6.254], [2.532, 4.325, 11.437], [8.31, 2.326, 10.963], [1.85, 9.75, 12.996], [1.196, 0.878, 8.26], [8.562, 3.243, 12.284], [10.424, 8.464, 5.837], [8.692, 2.868, 20.206], [8.331, 6.094, 16.406], [1.686, 2.761, 20.079], [8.952, 4.31, 16.849], [10.532, 1.596, 21.923], [3.473, 2.739, 19.189], [5.431, 8.518, 19.868], [6.055, 5.746, 19.068], [2.191, 3.992, 16.433], [10.46, 3.832, 19.557], [0.294, 9.234, 19.508], [5.584, 7.292, 18.082], [7.032, 5.375, 23.311], [0.976, 5.522, 19.703], [5.283, 9.327, 23.676], [5.304, 2.99, 20.047], [5.283, 7.959, 22.205], [7.325, 8.404, 17.998], [3.528, 4.125, 21.726], [7.032, 6.843, 21.917], [10.535, 4.124, 21.728], [10.531, 5.374, 23.314], [3.53, 1.596, 21.92], [7.15, 9.591, 19.634], [5.279, 4.078, 23.676], [1.784, 9.324, 23.677], [2.391, 0.615, 13.652], [10.531, 6.844, 21.921], [4.23, 0.584, 18.968], [1.784, 4.077, 23.688], [1.781, 1.266, 23.738], [8.782, 1.27, 23.737], [10.706, 7.815, 17.934], [8.778, 6.522, 23.735], [7.039, 4.122, 21.728], [5.283, 1.268, 23.73], [7.776, 8.414, 13.004], [5.282, 2.709, 22.204], [7.039, 9.372, 21.722], [9.083, 8.67, 16.813], [1.781, 7.958, 22.203], [1.781, 6.52, 23.735], [8.782, 7.961, 22.203], [2.53, 7.08, 14.367], [6.99, 3.697, 17.492], [2.23, 6.105, 16.031], [0.214, 1.068, 15.29], [8.81, 4.884, 18.814], [10.532, 10.621, 23.308], [3.394, 9.331, 19.595], [1.801, 10.478, 19.531], [4.239, 4.218, 15.813], [3.534, 6.844, 21.921], [7.034, 10.624, 23.307], [10.534, 9.373, 21.721], [6.895, 0.728, 18.574], [7.063, 4.052, 19.571], [8.872, 8.757, 20.055], [1.781, 2.711, 22.212], [8.784, 2.713, 22.21], [3.531, 10.62, 23.307], [8.787, 4.078, 23.687], [9.277, 8.008, 15.067], [1.672, 3.362, 14.597], [3.531, 5.373, 23.312], [7.036, 1.595, 21.918], [1.245, 8.639, 13.997], [5.284, 6.521, 23.738], [8.785, 9.327, 23.678], [1.718, 6.467, 18.252], [3.531, 9.372, 21.72], [1.969, 2.086, 17.263], [0.503, 2.028, 12.353], [3.064, 4.467, 18.243], [10.328, 10.269, 17.718], [9.924, 7.882, 12.85], [7.887, 1.256, 15.158], [4.322, 6.346, 13.714], [3.48, 8.646, 15.098], [0.492, 4.749, 17.249], [8.901, 5.82, 13.23], [8.62, 2.82, 15.403], [0.36, 1.336, 17.061], [5.806, 3.338, 16.263], [1.433, 6.355, 12.743], [0.461, 10.013, 12.127], [5.44, 0.828, 17.606], [3.563, 7.679, 18.253], [7.447, 6.728, 14.602], [1.156, 1.846, 13.984], [10.399, 4.767, 11.359], [4.674, 2.423, 17.418], [5.705, 7.492, 15.98], [5.076, 9.82, 16.792], [4.804, 4.794, 14.229]]}, "notes_on_the_results": {"known_limit": "Where our DFT code holds a lanthanide's 4f shell in the core, it uses pslibrary's PAW files with an added f projector. That projector was set by agreement with VASP, so a repeat in VASP isn't wholly independent. "}, "run_times": ["melt and quench of 2 cells with the learned potential PET-MAD, 64 runs (167 atoms): 2,056 to 4,812 s each on 4 vCPUs (AMD EPYC, Intel Xeon).", "r²SCAN relaxation in our DFT code, 127 runs (167 atoms): 103 to 2,742 s each on 16 vCPUs (AMD EPYC, Intel Xeon).", "HSE06 single point in our DFT code, 4 runs (167 atoms): 572 to 2,752 s each on 16 vCPUs (AMD EPYC, Intel Xeon)."]}